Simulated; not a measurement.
{"formula": "BaSn3", "space_group": "P6_3/mmc", "property": "electron–phonon coupling and superconductivity", "method": {"name": "Harmonic phonons and their coupling to the electrons by linear response in r²SCAN, without spin–orbit coupling, and then the isotropic Eliashberg equations, with an assumed μ* of 0.13, the conventional value (arXiv:cond-mat/9604124), which we take at the phonons' root mean square energy", "program": "dft", "known_error": "In our tests on 39 superconductors it gave 0.3 to 5.5 times the measured transition temperature, and typically 1.3 times, on 20 its λ was typically 1.5 times the value inferred from experiment, and a few metals that hardly superconduct, or don't, got transitions of up to 12 K."}, "notes": ["The mesh of phonons stands for a supercell 15 Å wide. The electrons' smearing of 0.4 eV, with which the phonons were calculated, can hide a weak charge-density wave. For the sums over the Fermi surface, the phonons and their coupling were interpolated onto a much denser mesh.", "Our own script gets the gap at 0 K, which is Δ and not 2Δ, from the isotropic transition by Mitrović's fit, the coherence length from that gap, and the penetration depth from λ and the plasma energy, as means over directions for a crystal without defects.", "The remaining notes are on the crystal's structure and ground state.", "r²SCAN puts grey tin, the reference for Sn, about 0.1 eV per atom too far below white tin, the metal (against the real difference in Mehl et al., arXiv:2010.07168). So a metal's formation energy can be about 0.1 eV too high for each Sn atom, as our fit to measured intermetallics also finds, with a wide scatter. That changes its energy above the hull only where elemental Sn is a competing phase."], "caution": "Some of these results are doubtful; see the notes after them.", "structure": {"cell": {"a": 7.424, "c": 5.415}, "sites": [["Ba", "2c", "1/3", "2/3", 0.25], ["Sn", "6h", 0.8617, 0.7234, 0.25]], "relaxed_in": "r²SCAN", "starting_structure": "a measured one from the Crystallography Open Database"}, "values": {"electron_phonon_coupling_lambda": 0.77, "lambda_by_the_element_that_moves": {"Ba": 0.21, "Sn": 0.56}, "three_lowest_branches_share_of_lambda_percent": 37, "most_strongly_coupled_share_of_the_zone_that_gives_half_of_lambda_percent": 30, "superconducting_temperature_K": 2.6, "superconducting_temperature_at_other_mu_star_K": {"0.10": 3.5, "0.16": 2.0}, "superconducting_temperature_anisotropic_K": 2.8, "superconducting_temperature_by_mcmillans_formula_K": 2.8, "superconducting_temperature_by_allen_and_dynes_formula_K": 3.0, "superconducting_gap_meV": 0.42, "gap_spread_percent": 51, "london_penetration_depth_nm": 50, "coherence_length_nm": 270, "sommerfeld_coefficient_with_phonon_enhancement_mJ_per_K2_per_mol_of_formula_units": 6.4, "states_of_both_spins_at_fermi_level_per_eV_per_atom": 0.38, "plasma_energy_eV": 5.2, "root_mean_square_fermi_speed_1e6_m_per_s": 0.94, "coupling_weighted_logarithmic_mean_phonon_energy_meV": 7.1, "coupling_weighted_root_mean_square_phonon_energy_meV": 8.7, "lambda_times_mean_square_phonon_energy_meV2": 58, "phonon_energy_below_which_half_of_lambda_lies_meV": 7.7, "highest_phonon_energy_meV": 18}, "ground_state": {"method": "r²SCAN", "program": "dft", "energy_above_hull_meV_per_atom": 28, "magnetic_order": "none"}, "notes_on_the_results": {"notes": ["The density of states is averaged over much less than 0.1 eV, and a mean over that range differs from it.", "The anisotropic transition temperature is from equations that let the gap vary over the Fermi surface, and follow the density of states away from the Fermi level. At a quarter of that temperature, the middle 90% of the states at the Fermi level have gaps of 0.30 to 0.51 meV, a spread of 51% of their mean.", "With an eighth of the points on the mesh for the Fermi surface, λ comes out 8% lower, and the transition 0.4 K lower. That is usually mostly the coarser mesh's own error, and no error bar. The full mesh's density of states is within 3% of the converged one. The phonons' own mesh wasn't refined. At q = (0, 0, 0.5) and q = (0.5, 0, 0.5) in the reciprocal axes of the cell that is given, where a distortion would double the primitive cell, the phonons are merely interpolated, so an instability there could be missed.", "The remaining notes are on the crystal's structure and ground state.", "Learned potentials relaxed some other structures of this formula and put them higher, and DFT didn't calculate them, so one may still be lower."]}, "run_times": {"this_property": ["r²SCAN single point, 2 runs (8 atoms): 3 s (45 k-points) and 16 s (441 k-points) on 4 vCPUs (Intel Xeon 6975P-C).", "r²SCAN relaxation, 2 runs (8 atoms, 5 steps): 14 s (175 k-points) and 14 s (441 k-points) on 4 vCPUs (Intel Xeon 6975P-C).", "r²SCAN DFPT electron–phonon coupling with its ground state, Boltzmann resistivity and Eliashberg equations (8 atoms, 96 k-points, 12-point q-mesh, 2,592-point fine k- and q-mesh): 6.2 min on 60 vCPUs (AMD EPYC).", "Together these used 6.2 vCPU-hours."]}}